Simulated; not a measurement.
{"formula": "SrH2", "space_group": "Pnma", "property": "relaxed structure and ground state", "method": {"name": "PBE0", "program": "dft", "in_general": "The crystal is relaxed with density functional theory in a plane-wave PAW code, using PBE0, a hybrid functional with a quarter of exact exchange, with spin. DFT starts from a learned potential's guess (PET-MAD or PET-OMat) where that lies near the starting structure, and from the starting structure too where the guess goes far. A few collinear magnetic orders are tried wherever a moment survives, and the relaxation keeps the starting symmetry unless such an order lowers it. All this is at 0 K, for perfectly ordered crystals, without zero-point energy, spin–orbit coupling, a Hubbard U or long-range dispersion forces. Here r²SCAN relaxes each crystal first and searches its magnetic orders. PBE0 then relaxes it again on a coarser k-mesh, and its energy is corrected to the usual mesh by the change that r²SCAN shows between the two. In HSE06, where we tested it, that leaves an error of about 2 meV per atom in an insulator, and up to 20 in a metal. Where both functionals give a crystal no moments and a gap of over 0.15 eV, and r²SCAN shows that the coarser mesh displaces its structure, that is corrected in the same way.", "caveats": ["Here k is in the reciprocal axes of the conventional cell. PBE0 is meant for wide gaps. In our tests, those that it put under 5 eV were 0.5 eV too wide on average, though ZnO's and AgCl's were a little too narrow."]}, "values": {"volume_Å3_per_atom": 14.81, "density_g_per_cm3": 3.35, "formation_energy_eV_per_atom": -0.617, "band_gap_eV": 4.86, "least_direct_gap_eV": 5.64, "magnetic_order": "none"}, "structure": {"cell": {"a": 6.344, "b": 3.847, "c": 7.284}, "sites": [["Sr", "4c", 0.2393, 0.25, 0.1109], ["H", "4c", 0.355, 0.25, 0.4277], ["H", "4c", 0.4738, 0.25, 0.8219]], "relaxed_in": "PBE0", "starting_structure": "a measured one, of the deuterated compound, from the Crystallography Open Database", "before_relaxation": {"space_group": "Pnma", "cell": {"a": 6.361, "b": 3.857, "c": 7.303}, "sites": [["Sr", "4c", 0.2393, 0.25, 0.1105], ["H", "4c", 0.37, 0.25, 0.42], ["H", "4c", 0.45, 0.25, 0.83]]}}, "measured": ["Measured at 293 K: a = 6.361 Å, b = 3.857 Å and c = 7.303 Å (European Journal of Solid State and Inorganic Chemistry 33, 453, 1996; COD 4030810). That crystal had deuterium in place of hydrogen. The relaxed volume is 0.8% smaller. In the measured cell, the relaxed fractional coordinates put every atom but H within 0.01 Å of its measured place, and every H within 0.17 Å."], "notes_on_the_results": {"notes": ["Relaxed SrH₂: space group Pnma, 12 atoms in the primitive cell, 14.81 Å³ per atom, 3.35 g/cm³", "Neighbours: Sr has 9 H at 2.42 to 2.81 Å. H1 has 4 Sr (3 at 2.42 and 1 at 2.45 Å). H2 has 5 Sr (1 at 2.58, 2 at 2.69 and 2 at 2.81 Å). The shortest Sr–Sr distance is 3.76 Å.", "DFT ends in this structure both from the starting structure and from a learned potential's guess. Those two relaxations were in r²SCAN, from whose result PBE0 went on.", "Formation energy: −0.617 eV per atom, from fcc Sr (space group Fm-3m) and H₂ molecules.", "Magnetism: no moments.", "r²SCAN had relaxed the crystal to 14.84 Å³ per atom.", "Band gap (PBE0): 4.86 eV, indirect, from Γ to a point near k = (0.46, 0.37, 0). The least direct gap is 5.64 eV, at a point near k = (0, 0, 0.28). On this structure r²SCAN's gap is 3.63 eV, and its least direct gap is 4.35 eV. Here k is in the reciprocal axes of the conventional cell. PBE0 is meant for wide gaps. In our tests, those that it put under 5 eV were 0.5 eV too wide on average, though ZnO's and AgCl's were a little too narrow."]}, "run_times": {"this_calculation": ["r²SCAN single point, 5 runs (12 atoms): from 4 s (24 k-points) to 8 s (224 k-points) on 4 vCPUs, summing to 32 s.", "r²SCAN relaxation, 2 runs (12 atoms): 7 s (45 k-points, 4 steps) and 8 s (54 k-points, 5 steps) on 4 vCPUs (AMD EPYC).", "PBE0 relaxation (12 atoms, 24 k-points, 4 steps): 15 s on 16 vCPUs (AMD EPYC).", "r²SCAN single point with band energies, 2 runs (12 atoms, 54 k-points): 6 s (bands at 31 k-points) and 10 s (bands at 88 k-points) on 4 vCPUs (Intel Xeon).", "PBE0 single point with band energies (12 atoms, 45 k-points, bands at 3 k-points): 14 s on 16 vCPUs (AMD EPYC).", "Together these used 12 vCPU-minutes."]}}